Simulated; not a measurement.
{"formula": "LaAlGe2", "space_group": "Cmcm", "property": "optical response and colour of a metal", "method": {"name": "r²SCAN", "program": "dft", "known_error": "In our tests on 21 metals, its reflectance near 633 nm missed the measured one by 4 percentage points in the median, but by 19 to 28 in copper, TiN and AuAl₂, and in an earlier test by 38 in VN."}, "notes": ["The spectrum is that of independent particles, without local fields or spin–orbit coupling. The free electrons' damping isn't calculated, but taken as 0.1 eV. The transitions between bands are smeared by 0.1 eV, and their lifetimes, which would smooth peaks and dips, are left out.", "A reflectance is a flat surface's at normal incidence, and the colour is that of its mirror reflection in daylight. They and ε are means over polarisations. The film is free-standing and has that mean ε, and the sunlight is AM1.5G. The sphere is far smaller than the wavelength, and a value for a range is a mean over photon energy.", "r²SCAN misplaces the f levels of La, so the transitions from or to them are unreliable.", "The lowest plasmon is taken as the first energy at which ε₁ rises through zero with an ε₂ under 2, or under 5 if that zero is sharp. The strongest peak of energy loss can lie far higher. Over 8 eV ε₁ often grazes zero, so the plasmon can be many eV wide, and another zero could have counted. Its energy hasn't been tested against measurement."], "caution": "The crystal's structure or ground state is in some doubt; see the notes after the results.", "structure": {"cell": {"a": 4.579, "b": 16.392, "c": 4.799}, "sites": [["La", "4c", 0, 0.1042, 0.25], ["Al", "4c", 0, 0.3172, 0.25], ["Ge", "4c", 0, 0.4691, 0.25], ["Ge", "4c", 0, 0.7461, 0.25]], "relaxed_in": "r²SCAN", "starting_structure": "a calculated one from the Alexandria database"}, "values": {"unscreened_plasma_energy_of_free_electrons_eV": 5.33, "least_unscreened_plasma_energy_over_polarisations_eV": 2.72, "polarisation_of_plasmon_and_onset": "along c", "lowest_plasmon_eV": 13.92, "interband_onset_eV": null, "reflectance_percent": {"450 nm": 57, "550 nm": 58, "633 nm": 58, "650 nm": 58}, "permittivity_at_633_nm": {"ε1": -0.03, "ε2": 23}, "interband_ε2": {"0.5 eV": 43, "0.75 eV": 31, "1 eV": 25, "1.25 eV": 26, "1.5 eV": 23, "2 eV": 22, "3 eV": 17, "5 eV": 7.5}, "plasmonic_quality_−ε1/ε2_at_633_nm": 0.0, "colour_CIELAB": {"L*": 81, "a*": 0, "b*": 0, "C*": 0}, "sunlight_absorbed_by_an_opaque_piece_percent": 38, "daylight_through_a_10_nm_film_percent": 20, "width_of_hyperbolic_range_eV": 0.18, "absorption_of_a_small_sphere_in_water_um2_per_um3": {"400 to 700 nm": 13, "700 to 1350 nm": 4.4}, "mean_interband_ε2_from_800_to_2500_nm": 29}, "ground_state": {"method": "r²SCAN", "program": "dft", "energy_above_hull_meV_per_atom": 71, "magnetic_order": "none"}, "notes_on_the_results": {"notes": ["The free electrons' plasma energy is 5.33 eV (5.0 along a, 2.7 along b and 7.3 along c). The plasmon is given for light polarised along c, where the crystal conducts best. With the transitions between bands, the lowest plasmon lies at 13.92 eV, where that polarisation's ε₁ rises through zero and ε₂, with the free electrons' part, is 0.22.", "For light polarised along c, the ε₂ of the transitions between bands is already over 1 at 0.3 eV, the lowest energy that is looked at, so no onset is given. A clear window, in which it stays under 1 just above the plasmon, is looked for only where the plasmon lies under 5 eV.", "At 633 nm, by axis, ε is −0.53 + 20i along a, 11 + 27i along b and −11 + 21i along c. Depending on the polarisation, it reflects 55% along a, 54% along b and 66% along c, a contrast of 12 points.", "The absorption of a small sphere of it in water has no strong, clear peak between 0.5 and 5 eV, but rises to 68 μm² per μm³ by 5 eV. The sphere's plasmon needs ε₁ near −3.5 and a small ε₂.", "From 0.82 eV to 1.00 eV the crystal is hyperbolic: ε₁ is negative for one polarisation and positive for another, and in both larger in size than ε₂. The loss matters least at 0.92 eV, where ε is −22 + 31i along a, 22 + 19i along b and −56 + 37i along c. Its lower end is set by the positive ε₁, and just beyond it ε is 16 + 16i along b. Its upper end is set by the positive ε₁, and just beyond it ε is 24 + 24i along b.", "The remaining notes are on the crystal's structure and ground state.", "Another structure of this formula, one built by analogy with a form of LaAlSi₂, in space group P-3m1, lies 66 meV per atom below the crystal."]}, "run_times": {"this_property": ["r²SCAN single point with independent-particle optics (8 atoms, 336 k-points, 168-point k-mesh for the optics, 120 bands, k·p interpolation between the k-points): 1.9 min on 4 vCPUs (Intel Xeon)."]}}